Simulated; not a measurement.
{"formula": "Y3Ag3SnS8", "space_group": "R-3m", "property": "orbital make-up of the electronic states", "method": {"name": "r²SCAN, with Löwdin's projections of the states", "program": "our DFT code", "known_error": "In our tests on 61 crystals, our DFT code and VASP agreed within 0.05 eV on a centre and 1 point on a share nine times in ten, but another choice of orbitals often changes a share by 10 to 60% of itself, and typically moves a centre by 0.1 eV, or by 0.3 for an early metal's d and 0.7 for a metal's p."}, "notes": ["Our DFT code projects the states on free atoms' orbitals, made orthogonal by Löwdin's method, and our own script averages over energy, so counts and shares are approximate.", "A shell's centre is the mean energy of the middle 80% of its filled states, over all its element's atoms, and its marks are the means around their 10% and 90% points. Its count includes its share of the bonds, so a formally empty shell has one too.", "Energies are from the valence-band top, and states are counted down to −12 eV, or −17 for Y 4d, Sn 5s, Sn 5p and S 3p. A shell may have gaps between its marks, so its centre is a mean and needn't be a level. Weight in a distant band can pull a mark far out, and the centre too.", "The shares of the highest filled and the lowest empty state are means over any states that are degenerate with them. Those within 0.3 eV can differ, since a flatter band nearby can outweigh that state.", "The rest of the states lies in shells that aren't named, such as most elements' outer s, or in no orbital, as between the atoms. Most metals' empty p shells aren't projected on, so their neighbours' counts and shares take in part of that weight.", "The d shell of Y is wide enough to take in part of the neighbours' states, so its weight in the filled states can be too high.", "These states are calculated without spin–orbit coupling, which would split Sn 5p.", "The remaining notes are on the crystal's structure and ground state.", "r²SCAN puts Cu's and Ag's filled d levels too high, so such a compound's gap is typically 0.6 to 1.1 eV too narrow, and can close."], "values": {"filled_shells": {"Ag 4d": {"electrons_per_atom": 9.9, "centre_eV": -2.82, "lower_mark_eV": -3.9, "upper_mark_eV": -1.1}, "Y 4d": {"electrons_per_atom": 1.7, "centre_eV": null, "lower_mark_eV": null, "upper_mark_eV": -1.0}, "Sn 5s": {"electrons_per_atom": 1.2, "centre_eV": -8.14, "lower_mark_eV": -13.5, "upper_mark_eV": -6.2}, "Sn 5p": {"electrons_per_atom": 1.9, "centre_eV": null, "lower_mark_eV": null, "upper_mark_eV": -2.5}, "S 3p": {"electrons_per_atom": 4.8, "centre_eV": -2.66, "lower_mark_eV": -4.4, "upper_mark_eV": -0.7}}, "shares_within_0.3_eV_of_the_valence_band_top_percent": {"S 3p": 67, "Ag 4d": 26, "Y 4d": 3, "the rest": 3}, "shares_within_0.3_eV_of_the_conduction_band_bottom_percent": {"Y 4d": 38, "Sn 5s": 30, "S 3p": 24, "Ag 4d": 2, "Sn 5p": 1, "the rest": 5}, "shares_of_the_highest_filled_state_percent": {"S 3p": 70, "Ag 4d": 26, "Y 4d": 2, "the rest": 3}, "shares_of_the_lowest_empty_state_percent": {"Y 4d": 35, "Sn 5s": 30, "S 3p": 23, "Ag 4d": 5, "the rest": 7}}, "structure": {"cell": {"a": 7.89, "c": 18.86}, "sites": [["Ag", "9d", 0.5, 0, 0.5], ["Y", "9e", 0.5, 0, 0], ["Sn", "3a", 0, 0, 0], ["S", "6c", 0, 0, 0.2554], ["S", "18h", 0.1564, 0.8436, 0.0779]], "relaxed_in": "r²SCAN", "starting_structure": "a calculated one from the Alexandria database"}, "ground_state": {"method": "r²SCAN", "program": "our DFT code", "energy_above_hull_meV_per_atom": 43, "magnetic_order": "none"}, "notes_on_the_results": {"notes": ["Part of Y 4d lies far down, among the s bands, which pull its lower mark down to −12.4 eV, and can pull its centre too, which comes out at −3.99 eV, so neither is given as a value.", "Part of Sn 5p lies far down, among the s bands, which pull its lower mark down to −12.6 eV, and can pull its centre too, which comes out at −6.38 eV, so neither is given as a value."]}, "run_times": {"this_property": ["Our DFT code, r²SCAN single point with density of states (15 atoms, 5×5×5 k-mesh, 9×9×9 k-mesh for the density of states): 21 s on 16 vCPUs (AMD EPYC)."]}}